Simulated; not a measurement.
{"material": "Fd-3m NdMg₂(100) on P4/mmm TiAlN₂(001) [rock salt (100)]", "family": "joints between two conductors", "design": {"substrate": "TiAlN2", "film": "NdMg2", "fit": 1}, "method": "One abrupt interface between two stoichiometric slabs in vacuum, at 0 K, with the film strained to the substrate. Indices are on the axes of each space group's standard setting. Each crystal was relaxed beforehand in r²SCAN+rVV10 in VASP. The learned potential PET-MAD ranked its faces and endings, and with D3 chose the arrangement, and but for magnetic metals and some other magnets set the film's thinning and inner displacements and each slab's far face, which DFT holds as they are. r²SCAN+rVV10 in our DFT code (PAW, 480 eV, dipole correction) relaxed up to 6 Å on each side of the interface, and the same atoms of each slab alone, for up to three pairs of endings. The values are those of the pair with the highest work of separation less the cost of its two cuts, which is the potential's less what the bare slabs gain in DFT.", "check_against_measurements": {"summary": "The works were compared with published values for 30 pairs. The 6 pairs of solid elements, whose values rest on estimated surface energies, were 0.27 J/m² off (root mean square), but the 24 of a metal on a carbide, nitride or boride, mostly measured as liquid drops and then raised by 28% (the median by which the solid metals' calculated surface energies exceed their liquids' measured surface tensions), were 1.3 J/m² too high on average, and their differences hardly beat predicting none (1.15 against 1.26 J/m²). The work functions of 41 faces, nearly all of elements, were 0.31 eV off, and 0.11 eV too low on average. Works between other compounds, and the distance, are unchecked. About a fifth of the library was added after this comparison: most of its magnets, ordered alloys and semimetals, every crystal of over 24 atoms, and those with Pr, Nd or a noble gas.", "properties": {"work of separation": {"bar": "missed, with an error in a change of 1.18 J/m², against a bar of 0.45 and 1.44 for predicting no change", "least_change_taken_as_resolved": "1.45 J/m²"}, "contact potential": {"bar": "missed, with an error in a change of 0.41 eV, against a bar of 0.30 and 0.82 for predicting no change", "least_change_taken_as_resolved": "0.45 eV"}}}, "warnings": ["Under this face, TiAlN₂'s ordered cell has planes with unlike shares of Al and Ti, where a random alloy's are alike. So its bare levels and the values belong to this ordering and ending, and needn't be the alloy's.", "The 4f electrons of Nd are held in the core, as for a trivalent atom, by pslibrary's PAW files with an added f projector that was set by agreement with VASP.", "TiAlN₂ is a small ordered cell, which stands for a crystal whose mixed atoms are usually disordered.", "Nothing tests how far the two crystals would react in time, or whether this interface could be grown. Other faces, endings or oxygen contents can give very different values."], "substrate": {"formula": "TiAlN2", "space_group": "P4/mmm", "lattice_lengths_A": [2.923, 2.923, 4.207], "face": "(001)", "cells_in_the_ending": 1, "outer_planes_before_relaxing": "TiN, AlN at 2.1 Å", "on_the_relaxed_bare_face": "each element's outermost atom lies at a depth of 0.0 Å for N, 0.0 Å for Ti and 2.1 Å for Al", "bare_work_function_eV": 1.64}, "film": {"formula": "NdMg2", "space_group": "Fd-3m", "lattice_lengths_A": [8.653, 8.653, 8.653], "face": "(100)", "cells_in_the_ending": 1, "outer_planes_before_relaxing": "Nd, Mg₂ at 1.1 Å, Nd at 2.2 Å", "on_the_relaxed_bare_face": "each element's outermost atom lies at a depth of 0.0 Å for Nd and 0.7 Å for Mg", "note": "The lattice lengths are the unstrained crystal's, and the bare levels the strained film's.", "bare_work_function_eV": 3.11}, "fit": "2 cells of NdMg₂(100) on 9 of TiAlN₂(001), with [010] along [100], in 76.9 Å² and 144 atoms; the film is strained by +1.4% and +1.4% in the plane and −0.9% along its normal", "values": {"work_of_separation_J_per_m2": 1.5, "shortest_distance_across_A": 2.56, "contact_potential_eV": 1.47}, "standard_errors": {"work_of_separation_J_per_m2": 0.01, "contact_potential_eV": 0.11, "shortest_distance_across_A": 0.19}, "definitions": {"work_of_separation_J_per_m2": "The energy to part the interface into two relaxed slabs, with the film still strained.", "shortest_distance_across_A": "The shortest distance between an atom of the substrate and one of the film.", "contact_potential_eV": "The film's work function less the substrate's, on the bare faces that join.", "standard_errors": "Rough allowances for tied endings, a field in a slab, charge in r²SCAN's bands or a semimetal's gap on the k-mesh. They aren't statistical, and leave out the method's own error."}, "search": ["the learned potential PET-MAD, with D3's dispersion, relaxed 48 placings of 6 pairs of endings, and has a work of separation of 1.33 J/m² for this one", "TiAlN₂ ends, before relaxing and in one cell of its face, in TiN, AlN at 2.1 Å", "NdMg₂ ends, before relaxing and in one cell of its face, in Nd, Mg₂ at 1.1 Å, Nd at 2.2 Å", "TiAlN₂'s indices are on its ordered cell's axes, and its (001) is the (100) face of its parent rock salt", "the potential has no spin, and was given La in place of Nd"], "other_endings": ["in the same DFT with NdMg₂ ending in Mg, Nd at 1.1 Å, Mg₂ at 2.2 Å (the cut goes through a plane of Mg₂, and leaves it partly filled, with Mg), which ranks 0.11 J/m² behind: contact potential +1.68 eV and work of separation 1.48 J/m², with a bare work function of 3.33 eV for NdMg₂ and Mg–N nearest across (its joined cell's furthest atom, of Mg, moved 2.26 Å; less sure, for a rearranged joined cell and a rearranged bare slab)", "in the same DFT with TiAlN₂ ending in AlN, TiN at 2.1 Å and NdMg₂ ending in Mg₂, Nd at 1.1 Å, Mg₂ at 2.2 Å, which ranks 0.35 J/m² behind: contact potential +0.95 eV and work of separation 1.17 J/m², with a bare work function of 2.57 eV for TiAlN₂, a bare work function of 3.52 eV for NdMg₂ and Mg–N nearest across (its joined cell's furthest atom, of Mg, moved 2.62 Å; less sure, for a rearranged joined cell and the start of a reaction or of mixing)", "another pair of endings ties with the first, in this ranking or in the potential's alone, so its values could have come first"], "bonding": "shortest distance across 2.56 Å (Mg–N, the film's atom first); contacts within 1.17 times their covalent radii and 0.7 Å of both atoms' shortest: Nd–N 5.2 per nm² at 2.79–2.82 Å, Nd–Ti 7.8 per nm² at 2.85–3.54 Å, Mg–Ti 10.4 per nm² at 3.01–3.24 Å", "structure": {"cell_A": [[8.77, 0.0, 0.0], [0.0, 8.77, 0.0], [0.0, 0.0, 38.4]], "symbols": "Al N Ti N Al N Ti N Al N Ti N Al N Ti N Al N Ti N Al N Ti N Al N Ti N Al N Ti N Al N Ti N Al N Ti N Al N Ti N Al N Ti N Al N Ti N Al N Ti N Al N Ti N Al N Ti N Al N Ti N Al N Ti N Al N Ti N Al N Ti N Al N Ti N Al N Ti N Al N Ti N Al N Ti N Al N Ti N Al N Ti N Al N Ti N Mg Mg Nd Mg Mg Nd Mg Mg Nd Mg Mg Nd Mg Mg Nd Mg Mg Nd Mg Mg Nd Mg Mg Nd Mg Mg Nd Mg Mg Nd Mg Mg Nd Mg Mg Nd", "substrate_atoms": 108, "positions_from_the_learned_potential_A": [[8.77, 0.0, 7.26], [1.46, 1.46, 7.17], [1.46, 1.46, 9.33], [8.77, 8.77, 9.33], [0.0, 0.0, 11.41], [1.46, 1.46, 11.41], [1.47, 1.47, 13.5], [0.01, 0.0, 13.48], [0.03, 0.03, 15.56], [1.47, 1.47, 15.59], [1.48, 1.47, 17.82], [0.01, 0.0, 17.52], [8.77, 2.93, 7.26], [1.46, 4.39, 7.17], [1.46, 4.38, 9.33], [8.77, 2.92, 9.33], [0.0, 2.92, 11.41], [1.46, 4.39, 11.41], [1.47, 4.38, 13.5], [0.01, 2.92, 13.48], [0.02, 2.92, 15.62], [1.46, 4.39, 15.59], [1.44, 4.41, 17.76], [8.76, 2.93, 17.61], [8.77, 5.85, 7.26], [1.46, 7.31, 7.17], [1.46, 7.31, 9.33], [8.77, 5.85, 9.33], [0.0, 5.85, 11.41], [1.46, 7.31, 11.41], [1.47, 7.31, 13.5], [0.0, 5.84, 13.48], [0.01, 5.84, 15.56], [1.47, 7.31, 15.54], [1.39, 7.33, 17.61], [8.76, 5.86, 17.56], [2.92, 0.0, 7.26], [4.38, 1.46, 7.17], [4.38, 1.46, 9.33], [2.92, 8.77, 9.33], [2.92, 0.0, 11.41], [4.39, 1.46, 11.41], [4.38, 1.47, 13.5], [2.92, 0.0, 13.48], [2.93, 0.02, 15.62], [4.39, 1.46, 15.59], [4.42, 1.43, 17.77], [2.93, 8.76, 17.61], [2.92, 2.93, 7.26], [4.38, 4.39, 7.17], [4.38, 4.38, 9.33], [2.92, 2.92, 9.33], [2.92, 2.92, 11.41], [4.39, 4.39, 11.41], [4.38, 4.38, 13.5], [2.92, 2.92, 13.48], [2.93, 2.92, 15.66], [4.38, 4.37, 15.59], [4.38, 4.37, 17.86], [2.93, 2.92, 17.63], [2.92, 5.85, 7.26], [4.38, 7.31, 7.17], [4.38, 7.31, 9.33], [2.92, 5.85, 9.33], [2.92, 5.85, 11.41], [4.39, 7.31, 11.41], [4.38, 7.31, 13.5], [2.92, 5.84, 13.48], [2.93, 5.82, 15.62], [4.38, 7.31, 15.54], [4.46, 7.28, 17.61], [2.92, 5.85, 17.61], [5.85, 0.0, 7.26], [7.3, 1.46, 7.17], [7.31, 1.46, 9.33], [5.85, 8.77, 9.33], [5.85, 0.0, 11.41], [7.31, 1.46, 11.41], [7.31, 1.47, 13.5], [5.85, 0.0, 13.48], [5.84, 0.01, 15.56], [7.31, 1.47, 15.54], [7.34, 1.39, 17.62], [5.87, 8.75, 17.57], [5.85, 2.93, 7.26], [7.3, 4.39, 7.17], [7.31, 4.38, 9.33], [5.85, 2.92, 9.33], [5.85, 2.92, 11.41], [7.31, 4.39, 11.41], [7.31, 4.38, 13.5], [5.84, 2.92, 13.48], [5.83, 2.92, 15.62], [7.31, 4.38, 15.54], [7.29, 4.46, 17.61], [5.86, 2.91, 17.61], [5.85, 5.85, 7.26], [7.3, 7.31, 7.17], [7.31, 7.31, 9.33], [5.85, 5.85, 9.33], [5.85, 5.85, 11.41], [7.31, 7.31, 11.41], [7.31, 7.31, 13.49], [5.84, 5.84, 13.48], [5.82, 5.82, 15.55], [7.31, 7.31, 15.54], [7.31, 7.31, 17.58], [5.84, 5.84, 17.51], [8.34, 4.01, 31.23], [6.16, 1.83, 31.23], [5.06, 5.11, 30.2], [1.78, 4.01, 29.17], [8.33, 6.22, 29.18], [7.24, 2.93, 28.22], [3.96, 4.02, 27.02], [6.15, 6.21, 27.02], [5.06, 0.73, 25.93], [6.15, 4.02, 24.86], [8.35, 1.83, 24.86], [7.24, 7.31, 23.62], [8.39, 4.07, 22.85], [6.11, 1.78, 22.86], [5.26, 5.31, 21.33], [1.83, 3.93, 20.74], [8.5, 6.08, 20.17], [7.17, 2.94, 20.11], [3.95, 8.39, 31.23], [1.78, 6.22, 31.23], [0.67, 0.72, 30.2], [6.16, 8.39, 29.17], [3.94, 1.84, 29.18], [2.86, 7.31, 28.22], [8.35, 8.41, 27.02], [1.77, 1.83, 27.02], [0.67, 5.12, 25.93], [1.77, 8.41, 24.86], [3.96, 6.21, 24.86], [2.86, 2.92, 23.85], [4.01, 8.45, 22.85], [1.72, 6.17, 22.86], [0.49, 0.55, 21.35], [6.04, 8.55, 20.16], [3.86, 1.9, 20.72], [2.91, 7.27, 20.11]], "relaxed_positions_A": [[8.77, 0.0, 7.26], [1.46, 1.46, 7.17], [1.46, 1.46, 9.33], [8.77, 8.77, 9.33], [0.0, 0.0, 11.41], [1.46, 1.46, 11.41], [1.47, 1.47, 13.51], [0.01, 0.01, 13.5], [0.03, 0.03, 15.6], [1.48, 1.48, 15.62], [1.46, 1.46, 18.05], [0.01, 0.01, 17.55], [8.77, 2.93, 7.26], [1.46, 4.39, 7.17], [1.46, 4.38, 9.33], [8.77, 2.92, 9.33], [0.0, 2.92, 11.41], [1.46, 4.39, 11.41], [1.47, 4.38, 13.52], [0.01, 2.92, 13.49], [0.03, 2.92, 15.7], [1.46, 4.39, 15.64], [1.43, 4.42, 17.88], [8.76, 2.93, 17.71], [8.77, 5.85, 7.26], [1.46, 7.31, 7.17], [1.46, 7.31, 9.33], [8.77, 5.85, 9.33], [0.0, 5.85, 11.41], [1.46, 7.31, 11.41], [1.47, 7.31, 13.52], [0.0, 5.85, 13.5], [0.01, 5.84, 15.62], [1.48, 7.3, 15.58], [1.38, 7.33, 17.7], [8.75, 5.87, 17.65], [2.92, 0.0, 7.26], [4.38, 1.46, 7.17], [4.38, 1.46, 9.33], [2.92, 8.77, 9.33], [2.92, 0.0, 11.41], [4.39, 1.46, 11.41], [4.38, 1.47, 13.52], [2.92, 0.01, 13.49], [2.92, 0.03, 15.7], [4.39, 1.46, 15.64], [4.42, 1.43, 17.88], [2.93, 8.76, 17.7], [2.92, 2.93, 7.26], [4.38, 4.39, 7.17], [4.38, 4.38, 9.33], [2.92, 2.92, 9.33], [2.92, 2.92, 11.41], [4.39, 4.39, 11.41], [4.37, 4.37, 13.51], [2.92, 2.92, 13.48], [2.92, 2.92, 15.76], [4.37, 4.37, 15.62], [4.39, 4.38, 18.06], [2.92, 2.92, 17.76], [2.92, 5.85, 7.26], [4.38, 7.31, 7.17], [4.38, 7.31, 9.33], [2.92, 5.85, 9.33], [2.92, 5.85, 11.41], [4.39, 7.31, 11.41], [4.37, 7.31, 13.52], [2.93, 5.84, 13.49], [2.93, 5.81, 15.7], [4.37, 7.32, 15.58], [4.46, 7.28, 17.7], [2.92, 5.86, 17.71], [5.85, 0.0, 7.26], [7.3, 1.46, 7.17], [7.31, 1.46, 9.33], [5.85, 8.77, 9.33], [5.85, 0.0, 11.41], [7.31, 1.46, 11.41], [7.31, 1.47, 13.52], [5.85, 0.0, 13.5], [5.84, 0.01, 15.62], [7.3, 1.48, 15.58], [7.34, 1.38, 17.7], [5.87, 8.75, 17.65], [5.85, 2.93, 7.26], [7.3, 4.39, 7.17], [7.31, 4.38, 9.33], [5.85, 2.92, 9.33], [5.85, 2.92, 11.41], [7.31, 4.39, 11.41], [7.31, 4.37, 13.52], [5.84, 2.93, 13.49], [5.81, 2.93, 15.7], [7.31, 4.37, 15.58], [7.28, 4.46, 17.69], [5.86, 2.92, 17.7], [5.85, 5.85, 7.26], [7.3, 7.31, 7.17], [7.31, 7.31, 9.33], [5.85, 5.85, 9.33], [5.85, 5.85, 11.41], [7.31, 7.31, 11.41], [7.31, 7.31, 13.52], [5.84, 5.84, 13.5], [5.82, 5.82, 15.6], [7.31, 7.31, 15.58], [7.31, 7.31, 17.71], [5.83, 5.84, 17.55], [8.37, 4.01, 31.33], [6.19, 1.84, 31.34], [5.08, 5.11, 30.31], [1.8, 4.01, 29.28], [8.35, 6.23, 29.29], [7.27, 2.94, 28.32], [3.99, 4.03, 27.12], [6.18, 6.22, 27.12], [5.08, 0.74, 26.03], [6.18, 4.03, 24.96], [8.37, 1.84, 24.96], [7.27, 7.32, 24.08], [8.39, 4.11, 22.92], [6.17, 1.76, 22.92], [5.34, 5.37, 21.32], [1.88, 3.95, 20.82], [8.55, 6.06, 20.2], [7.28, 2.93, 20.1], [3.98, 8.4, 31.33], [1.8, 6.22, 31.34], [0.7, 0.73, 30.31], [6.19, 8.4, 29.28], [3.97, 1.85, 29.29], [2.89, 7.32, 28.32], [8.37, 8.41, 27.12], [1.79, 1.83, 27.12], [0.7, 5.13, 26.03], [1.79, 8.41, 24.96], [3.99, 6.22, 24.96], [2.89, 2.93, 24.01], [4.06, 8.43, 22.92], [1.72, 6.21, 22.92], [0.47, 0.49, 21.29], [6.04, 8.57, 20.2], [3.92, 1.91, 20.8], [2.92, 7.31, 20.1]], "largest_force_eV_per_A": 0.057}, "run_times": ["structure search with the learned potential PET-MAD and D3 (144 atoms): 213 s on 16 vCPUs (Intel Xeon).", "r²SCAN+rVV10 relaxation of a slab in our DFT code, 9 runs (36 to 144 atoms): 33 to 830 s each on 16 vCPUs (AMD EPYC, Intel Xeon).", "r²SCAN+rVV10 single point of a slab in our DFT code, 8 runs (36 to 144 atoms): 24 to 219 s each on 16 vCPUs (AMD EPYC)."]}